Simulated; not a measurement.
{"formula": "UP2O6F2", "space_group": "P-3m1", "property": "magnetic ground state among collinear orders", "method": {"name": "r²SCAN+rVV10", "program": "dft", "known_error": "On compounds of Ce, Yb and the actinides in our tests, it told rightly whether a magnet has a net moment or is an antiferromagnet in 29 of 41, and gave moments to 30 of 43 that have no magnetic order. Its competing phases and elements may have used any of our builds. Put on one zero, their energies agreed within 0.13 meV per atom in nine of ten, but about one magnetic run in fifty ended in another state."}, "notes": ["The moments are spins alone, and a site's is that within a sphere whose radius is about 0.4 of its atom's shortest bond.", "The values with spin–orbit coupling rest on a further run, with no atom moved and the spins started along c. All the others leave it out. A small change in an actinide's spin doesn't show that the coupling matters little.", "A partly filled 5f shell has several states in r²SCAN, and a calculation can end in one that is up to 0.1 eV per atom above the lowest, with another gap and another ranking of the magnetic orders.", "The moments on uranium are the spins alone, without the orbital moment, which opposes the spin and is usually as large or larger. The real moments on uranium, and their order, may be quite different, or they may vanish.", "The fillings of the 5f orbitals in these states weren't compared, so some of the difference between them may not be a coupling of the spins.", "r²SCAN puts the filled 5f levels of uranium too high and the empty ones too low, so the real gap may be much wider than r²SCAN's, as it was by 1.5 to 2 eV in our tests of three dioxides.", "With spin–orbit coupling a gap in r²SCAN+rVV10 is usually too narrow, so it needn't be nearer the real one than the gap without."], "caution": "Some of these results are doubtful; see the notes after them.", "values": {"magnetic_order": "antiferromagnetic", "kind_of_order_is_decided_in_this_method": true, "net_moment_μB_per_formula_unit": 0.0, "site_moments_μB": {"U": [1.68, -1.68]}, "with_spin_orbit": {"sizes_of_spin_moments_μB": {"U": 1.57}}, "without_it_on_the_same_k_points": {"sizes_of_spin_moments_μB": {"U": 1.68}}, "list_of_orders": [{"order": "spins opposed in all of the U–U pairs at 5.28 Å and none at 5.76 Å", "energy_meV_per_magnetic_atom": -0.1}, {"order": "parallel spins", "energy_meV_per_magnetic_atom": 0}, {"order": "the ground state's order (spins opposed in all of the U–U pairs at 5.28 Å and 2/3 at 5.76 Å)", "energy_meV_per_magnetic_atom": 1.0}, {"order": "spins opposed in none of the U–U pairs at 5.28 Å and 2/3 at 5.76 Å", "energy_meV_per_magnetic_atom": 1.2}]}, "structure": {"cell": {"a": 5.807, "c": 5.157}, "sites": [["U", "1a", 0, 0, 0], ["P", "2d", "1/3", "2/3", 0.3099], ["O", "6i", 0.1882, 0.8118, 0.2337], ["F", "2d", "1/3", "2/3", 0.6116]], "relaxed_in": "r²SCAN+rVV10", "starting_structure": "a calculated one, made by putting other elements into a structure from the Materials Project or the Crystallography Open Database and relaxing it with the learned potential PET-OMat"}, "ground_state": {"method": "r²SCAN+rVV10", "program": "dft", "energy_above_hull_meV_per_atom": 0}, "notes_on_the_results": {"notes": ["By their coarse meshes of k-points, the list's energies can be several meV off.", "The crystal's relaxation moved far from the starting structure.", "Spins are opposed in all of the U–U pairs at 5.16 Å and in 2/3 at 5.81 Å. The spins form alternating (101) layers, 3.6 Å apart.", "This is the lowest state found from nine collinear starts. The list's distances and energies, per U, are from rougher runs with fewer k-points, on the structure relaxed from parallel spins. With the two compared states relaxed and with the full k-points, this state lies 74 meV per U below parallel spins. The order that is lowest in the list ends 74 meV per U above this one. The list leaves out the state without moments, which lies at +982.", "In its magnetic order, a distortion strains the crystal by up to 1.2% and shifts atoms by up to 0.04 Å, which is averaged out in the structure that is given."]}}